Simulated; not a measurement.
{"formula": "RuBi4Br2", "space_group": "C2/m", "property": "Mössbauer parameters", "of": {"nucleus": "99Ru"}, "method": {"name": "r²SCAN+rVV10", "program": "dft", "known_error": "In our tests its isomer shifts missed 11 measured ones by 0.06 mm/s on average, of a range of 1.9."}, "notes": ["The parameters are for atoms at rest. Velocities are for the γ ray of 89.4 keV. The coupling is eQVzz, for the excited level's tabulated quadrupole moment Q of +231 mb (Stone, IAEA, INDC(NDS)-0833, 2021).", "The isomer shift is against Ru metal, from the density at the nucleus by a straight line that is fitted to the measured shifts of 11 sites. Four of those are complex ions, which we calculated in salts of our own choice. We haven't compared this nucleus's calculated couplings with measured ones.", "Spin–orbit coupling is left out, which can move the gradients at and beside Bi. In our tests it moved some heavy elements' by next to nothing, and Bi's in Bi₂Se₃ by over half.", "The remaining notes are on the crystal's structure and ground state.", "The ground state's two gaps alone don't show whether spin–orbit coupling has inverted the bands.", "Without spin–orbit coupling, the gap in r²SCAN+rVV10 of a compound of Pb, Bi or Po can be far wider than the real one, as it is in PbTe and Bi₂Te₃."], "values": {"sites": {"Ru": {"isomer_shift_mm_per_s": -0.55, "quadrupole_coupling_mm_per_s": -0.26, "Vzz_1e21_V_per_m2": -3.37, "asymmetry": 0.53, "Vzz_axis": "along b (towards a neighbouring Ru)"}}}, "structure": {"cell": {"a": 15.911, "b": 6.766, "c": 10.589, "beta": 129.49}, "sites": [["Ru", "4g", 0, 0.2092, 0], ["Bi", "4i", 0.0874, 0, 0.2843], ["Bi", "4i", 0.1723, 0, 0.0632], ["Bi", "4i", 0.3366, 0, 0.7788], ["Bi", "4i", 0.444, 0, 0.1377], ["Br", "4i", 0.1035, 0, 0.7274], ["Br", "4i", 0.3252, 0, 0.4288]], "relaxed_in": "r²SCAN+rVV10", "starting_structure": "a calculated one from the Materials Project"}, "ground_state": {"method": "r²SCAN+rVV10", "program": "dft", "energy_above_hull_meV_per_atom": 0, "magnetic_order": "none"}, "notes_on_the_results": {"notes": ["By Löwdin's projections, Ru's d orbitals hold 7.55 electrons, and dxy + dx²−y² − (dxz + dyz)/2 − dz² is +0.05, with z along the axis of Vzz. These counts move charge from anions to cations, so they compare only between sites with like neighbours, and to about 0.03 electron. A positive imbalance makes Vzz more positive, but uneven p orbitals, which aren't counted, often outweigh it."]}, "run_times": {"this_property": ["r²SCAN+rVV10 single point with electric field gradients (14 atoms, 96 k-points): 18 s on 16 vCPUs (AMD EPYC).", "r²SCAN+rVV10 single point (14 atoms, 96 k-points): 23 s on 16 vCPUs (AMD EPYC).", "Together these used 11 vCPU-minutes."]}}